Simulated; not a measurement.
{"step": "AlH3(N(CH3)3)* → AlH2(N(CH3)3)* + H*", "covered_by": "Cl*, 6 in the cell, or 6.4 a nm²", "face": "NiAl(110)", "about": "Part of a network of reactions for the thermal atomic layer deposition of NiAl on itself. The slab was cut from the crystal at rev-vdW-DF2's lattice (a = 2.881 Å), and is 6.2 Å thick, with its lowest 50% of atoms held and Al and Ni outermost. In rev-vdW-DF2 it had the lowest surface energy of 8 endings of 5 low-index faces that aren't polar, each in its smallest cell, at chemical potentials midway between those of the film's equilibria with its two neighbouring solids. In rev-vdW-DF2's tests of this slab with Cl, CO and an adatom, a finer k-mesh than the energies' moved an energy of adsorption by up to 0.02 eV (1.2%), a wider cell (where the site was the same) by 0.01 eV (1.1%), and more held layers by 0.04 eV (2.9%), where the percentages are of those energies' mean size.", "method": "Plane-wave PAW DFT in our DFT code. rev-vdW-DF2 made the structures and vibrations, from starts that learned potentials proposed, and r²SCAN+rVV10, optB88-vdW and RPBE are single points on those structures. optB88-vdW is close kin to rev-vdW-DF2, so their agreement shows little. RPBE has no dispersion, so it binds large fragments too weakly, to the slab and to each other. A star marks what is adsorbed. Energies are electronic, with no zero-point energy unless they say so. PET-MAD ran with D3 dispersion. The slab is Al32Ni32, with its lowest 32 atoms held, in a cell of 0.94 nm² by 25 Å, with a dipole correction. Its k-mesh is 2×2 shifted for structures and 3×3 for energies, which are extrapolated from a Gaussian smearing of 0.2 eV. Each energy had a search for lower electronic states. rev-vdW-DF2's also tested for a magnet, and the other methods have spin only where it found one. In a bond or a structure the slab's atoms are marked (s) and the layer's (l), and z is from the slab's highest atom under the layer alone. Atoms count as bonded within 1.22 times the sum of their covalent radii plus 0.1 Å, and hollows of different stacking aren't told apart. Wavenumbers are with the slab held still, so by the reduced mass the stretch of a bond to one of its atoms is too low, by up to about half where that atom is much the lighter. The layer is held still too, so the stretch of a heavy atom's bond to one of its light atoms can be several times too low. The layer's copies are spectators, and whatever the equation names is added to them. Every structure has that same count, which stay whole on the slab but are arranged anew, and its energy is taken against the layer alone, as its own search arranged it, which needn't be the lowest way. What is added can squeeze the spectators into the rest of a small cell, which can cost more than on a wide face at this coverage. Only a metal atom that is added, bare or in a complex, may bond to spectators, and not if one of its ligands is their like. Any other bond to one counts as another species, and so as another step. Whether such a layer would form, or last at a process's temperature, isn't tested here. Each reactant and product is at its lowest found, in a cell of its own with the whole layer. But AlH3(N(CH3)3)* was sought by landing the free molecule, so a lower form may lie behind a barrier. A path may pass through such a form, and the values still count from the given one.", "the_layer_alone_in_rev-vdW-DF2": {"copies_by_their_bonds": {"Cl to 2 Al and 1 Ni": 4, "Cl to 1 Al and 1 Ni": 2}}, "search": "The learned potential PET-MAD began 18 scans and 40 guesses with the bonds half made, tried tops in 64 further arrangements of the spectators, and refined the lowest. DFT tried 3 of its lowest paths, and a lower one may exist. Moves between sites, of the spectators too, are taken to be faster than the step.", "known_errors": ["Against 15 barriers of small molecules on Ru, Rh, Ir and NiAl, derived from measurements (three are those of functionals that match molecular beams, one of them RPBE), the mean absolute error was 0.41 eV (46% of the mean size) in rev-vdW-DF2, 0.50 (55%) in r²SCAN+rVV10, 0.35 (39%) in optB88-vdW and 0.16 (18%) in RPBE. On average rev-vdW-DF2 put the 7 from the gas 0.56 eV (77%) too low, the 5 splittings on the surface 0.29 eV (31%) too low and the 3 recombinations 0.28 eV (22%) too high. In rev-vdW-DF2, 29 differences between them of over 0.2 eV (0.87 on average) were 58% off, and 86% had the right sign. So rev-vdW-DF2 missed our pass mark (0.2 eV and 25%, with differences under 50% off and 85% right in sign). RPBE met it. Trends between faces are barely tested. No measured case had a halogen, a precursor or a large ligand, or was on Mo or a silicide.", "In all 26 whole reactions that were checked against tabulated enthalpies (of metal halides, carbonyls and RuO₄), all four methods put the way from the gaseous precursor to the film too far uphill, by a mean 1.6 to 1.9 eV a molecule (47% to 57% of the mean size). Their spread doesn't show this error, and how it's shared among the steps is unknown.", "That check is of clean faces. Among spectators only two values were checked, water's binding among O on Ru and CO's barrier to burning among O on Rh (with 0.44 of a layer, against the measured 0.5), and the mean absolute error was 0.18 eV (20% of the mean size) in rev-vdW-DF2, 0.33 (37%) in r²SCAN+rVV10, 0.18 (21%) in optB88-vdW and 0.27 (30%) in RPBE. These are too few for a pass.", "A lower arrangement may exist. A fragment that is no step's reactant has seldom had such a start.", "Of 161 random states and tops on covered faces, a search twice as long from another seed found one lower by over 0.1 eV for 29 (18%), by 1.12 eV at most, and only a higher one for 25. It found one for 1 of the 2 that had none.", "In 14 random cases with no spin in the narrower cells, VASP's r²SCAN+rVV10 gave the saddles' heights over their two ends within 0.008 eV of this program's on average (1.0% of their mean size), and 0.04 eV at worst."], "outcome": "The top is a saddle that was converged on DFT's forces, with a negative curvature along its mode. DFT relaxations from its two sides gave the structures before and after it. Those could stop at 0.05 eV/Å, so either may be a shelf and no true minimum.", "top_above_the_reactants_eV": {"covered": {"rev-vdW-DF2": 0.27, "r²SCAN+rVV10": 0.24, "optB88-vdW": 0.32, "RPBE": 0.31, "range": "0.08 eV, 28% of their mean size (0.08 eV without RPBE)"}, "clean": {"rev-vdW-DF2": 0.1, "r²SCAN+rVV10": 0.09, "optB88-vdW": 0.12, "RPBE": 0.1}}, "top_above_the_free_molecule_eV": {"covered": {"rev-vdW-DF2": -2.4, "r²SCAN+rVV10": -2.77, "optB88-vdW": -2.36, "RPBE": -1.15, "range": "1.62 eV, 75% of their mean size (0.41 eV without RPBE)", "signs": "agree"}, "clean": {"rev-vdW-DF2": -1.85, "r²SCAN+rVV10": -2.26, "optB88-vdW": -1.71, "RPBE": -0.95}}, "rise_of_the_top_from_the_clean_face_eV": {"rev-vdW-DF2": -0.55, "r²SCAN+rVV10": -0.52, "optB88-vdW": -0.64, "RPBE": -0.2, "range": "0.44 eV, 92% of their mean size (0.12 eV without RPBE)", "signs": "agree"}, "entrance": "PET-MAD pressed the molecule through the layer onto the slab and lifted it off in several ways, and DFT relaxed only the highest point of the lowest one or two, with the height of its centre held and springs that keep its bonds from stretching far, which can raise it. A point whose layer then moved by over 0.8 Å is passed over, so the easiest way in may be lower. It lay 2.9 Å from the slab, and at -0.36 eV against the free molecule in rev-vdW-DF2. So no clear barrier over the gas was seen, but the potential may hide one further in. The layer moved by up to 0.3 Å in that relaxation, so a point further in may lie higher.", "rates": {"about": "By transition-state theory, at kT/h over the highest in free energy of the top and the two sides, with no tunnelling, diffusion or count of equivalent paths. Where two fragments meet, a constant is per site, and is to be multiplied by both coverages. The adsorbate's atoms vibrate harmonically on a rigid slab, with imaginary modes and those under 50 cm⁻¹ raised to that, which understates the entropy of what is loosely bound. They leave out the layer's own vibrations and the entropy of its arrangements. The products apart have no energy here, so no rise to them is counted.", "°C": [200, 300, 400], "forward": {"rev-vdW-DF2_zero_point_change_to_the_top_eV": -0.08, "rev-vdW-DF2_prefactor_over_the_top_at_300_°C_per_s": "1.5e+13", "log10_rate_constant_per_s": {"rev-vdW-DF2": [11.1, 11.5, 11.8], "r²SCAN+rVV10": [11.3, 11.7, 12.0], "optB88-vdW": [10.5, 11.0, 11.4], "RPBE": [10.7, 11.2, 11.5], "range": [0.8, 0.7, 0.6], "range_without_RPBE": [0.8, 0.7, 0.6]}}, "from_the_gas": {"about": "Of an ideal gas that is trapped at every collision, and then either leaves or takes this step, on 15 sites a nm². It assumes a free way to where the path begins, which may be a ready hole in the layer, so the real chance may be orders of magnitude lower.", "collisions_per_site_and_s_at_10_Pa": [8600.0, 7800.0, 7200.0], "log10_chance_per_collision_if_the_way_in_is_free": {"rev-vdW-DF2": [0.0, 0.0, 0.0], "r²SCAN+rVV10": [0.0, 0.0, 0.0], "optB88-vdW": [0.0, 0.0, 0.0], "RPBE": [0.0, 0.0, 0.0], "range": [0.0, 0.0, 0.0], "range_without_RPBE": [0.0, 0.0, 0.0]}}}, "in_rev-vdW-DF2": {"apart": {"AlH3(N(CH3)3)*": "Al to 2 Al and 2 Ni; H to 1 Ni (×2); H to 1 Al; Al to a spectator's Cl"}, "along_the_path": {"before": {"eV_against_the_top_on_the_structures_mesh": -0.25, "parting_Al1–H17_Å": 1.8, "bonded": "Al to 2 Al and 2 Ni; H to 1 Ni (×2); H to 1 Al; Al to a spectator's Cl"}, "top": {"eV_against_the_top_on_the_structures_mesh": 0.0, "parting_Al1–H17_Å": 2.6, "bonded": "Al to 2 Al and 2 Ni; H to 1 Ni; H to 1 Al; H to 1 Al and 1 Ni; Al to a spectator's Cl"}, "after": {"eV_against_the_top_on_the_structures_mesh": -0.07, "parting_Al1–H17_Å": 2.92, "bonded": "Al to 2 Al and 2 Ni; H to 1 Ni; H to 1 Al; H to 2 Ni; Al to a spectator's Cl"}}, "at_the_top": {"bonds_to_the_slab_Å": {"Al1–Ni(s)": [2.41, 2.45], "Al1–Al(s)": [2.68, 2.92], "H15–Ni(s)": [1.59], "H16–Al(s)": [1.69], "H17–Ni(s)": [1.56], "H17–Al(s)": [2.0]}, "own_bonds_Å": {"Al1–N6": 2.08, "C2–N6": 1.49, "N6–C7": 1.5, "N6–C11": 1.49, "Al1–H15": 1.82, "Al1–H16": 1.8}, "bader_charge_e": 0.47, "bader_charges_e": {"Al1": 2.12, "C2": 0.27, "N6": -1.12, "C7": 0.27, "C11": 0.27}, "work_function_eV": {"the_layer_alone": 5.08, "with_it": 3.43}, "wavenumbers_cm-1": "423i 51 73 97 152 170 211 236 276 279 307 344 367 419 424 492 517 612 640 795 959 968 997 1033 1084 1086 1101 1216 1216 1219 1392 1394 1426 1430 1432 1437 1455 1455 1466 1476 1580 1592 2932 2936 2941 3012 3019 3022 3059 3060 3064", "to_the_nearest_spectators_Å": ["Al1–Cl(l) 2.38", "H9–Cl(l) 2.76", "H17–Cl(l) 2.86"], "structure_Å": "Al1 0.00 0.00 1.80; C2 -0.91 -1.45 4.19; H3 -1.09 -2.31 3.52; H4 -1.79 -0.79 4.16; H5 -0.75 -1.81 5.22; N6 0.30 -0.71 3.73; C7 1.46 -1.65 3.82; H8 1.55 -2.00 4.86; H9 1.31 -2.51 3.16; H10 2.39 -1.13 3.52; C11 0.57 0.44 4.64; H12 1.46 0.97 4.28; H13 -0.29 1.12 4.64; H14 0.75 0.06 5.66; H15 0.92 1.53 1.42; H16 1.57 -0.86 1.57; H17 -1.32 -2.05 0.89; Al(s) -1.90 1.39 0.07; Al(s) 1.58 -1.03 -0.11; Ni(s) -0.98 -0.97 -0.18; Ni(s) 0.60 1.39 -0.13; Al(s) -0.08 -3.31 -0.05; Cl(l) -1.85 1.29 2.56; Cl(l) 0.08 -4.62 1.88; Cl(l) -3.98 -2.14 1.96"}}, "run_times": ["a search for a fragment's layers with the learned potential PET-MAD (80 atoms): 1,263 s on 16 vCPUs (AMD EPYC).", "anneals by molecular dynamics, and relaxations with a learned potential, and not DFT (70 atoms): 106 s on one shared H100.", "relaxations with a learned potential, and not DFT (70 atoms): 1 s on one shared H100.", "rev-vdW-DF2 relaxation of a slab in our DFT code, 5 runs (70 atoms): 39 to 59 s each on 16 vCPUs (AMD EPYC, Intel Xeon).", "rev-vdW-DF2 single point on a slab in our DFT code, with a search for lower electronic states, 4 runs (70 to 87 atoms): 18 to 557 s each on 16 vCPUs (AMD EPYC, Intel Xeon).", "a search for a fragment's poses with the learned potential PET-MAD (81 atoms): 918 s on 16 vCPUs (AMD EPYC).", "a search for a step's saddles with the learned potential PET-MAD, 2 runs (81 to 87 atoms): 377 to 918 s each on 16 vCPUs (AMD EPYC, Intel Xeon).", "a search for a fragment's poses among spectators with the learned potential PET-MAD (87 atoms): 899 s on 16 vCPUs (AMD EPYC).", "rev-vdW-DF2 search for a saddle and its ends in our DFT code, with the learned potential PET-MAD choosing the steps (87 atoms): 626 s on 16 vCPUs (Intel Xeon).", "r²SCAN+rVV10 single point on a slab in our DFT code, with a search for lower electronic states, 2 runs (70 to 87 atoms): 113 to 151 s each on 16 vCPUs (AMD EPYC, Intel Xeon).", "optB88-vdW single point on a slab in our DFT code, with a search for lower electronic states, 2 runs (70 to 87 atoms): 43 to 215 s each on 16 vCPUs (AMD EPYC, Intel Xeon).", "RPBE single point on a slab in our DFT code, with a search for lower electronic states, 2 runs (70 to 87 atoms): 19 to 30 s each on 16 vCPUs (AMD EPYC).", "rev-vdW-DF2 force constants of an adsorbate by finite differences in our DFT code, 3 runs (87 atoms): 319 to 602 s each on 16 vCPUs (AMD EPYC, Intel Xeon)."]}